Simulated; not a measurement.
{"formula": "Co2FeAl0.25Si0.75", "space_group": "Fm-3m", "property": "random alloy", "of": {"alloy": "Co2FeAl1-xSix", "x": 0.75}, "method": {"name": "r²SCAN on a special quasirandom cell of 64 atoms, at 0 K and without the entropy of mixing", "program": "The DFT code, and icet 4.0 for the arrangement", "known_error": "We have no test on such alloys, and in our tests on eight alloys of two metals, the mixing energy missed the measured or fitted one by 17 meV per atom on average, and by 48 in Cu–Au."}, "notes": ["In our tests on metals, r²SCAN made strong magnets' moments 14% too large on average, and gave moments to many that have no magnetic order, which can also shift a mixing energy.", "The cell holds only 4 Al atoms, so it is a rough stand-in for a random alloy.", "The distances are means over each shared site's 8 nearest atoms.", "r²SCAN puts the magnetic metals Cr, Fe and Co too low in energy beside many of their compounds, so one that has been made can seem unstable, most of all where that element is among its competing phases. In our tests, the formation energies of CoSb, Co₂P, Zr₂Co, HfCo₂, FeGe, FeSi and Cr₃Si lay about 0.1 to 0.2 eV per atom above measured ones, but those of Pt's alloys with Cr or Fe (CrPt₃, FePt, FePt₃ and Fe₃Pt) lay about as far below."], "values": {"mixing_energy_meV_per_atom": -14.1, "interaction_parameter_eV_per_shared_site": -0.3, "formation_energy_eV_per_atom": -0.425, "net_spin_moment_μB_per_atom": 1.44, "mean_sizes_of_spin_moments_in_atomic_spheres_μB": {"Co": 1.48, "Fe": 3.06, "Al": 0.06}, "density_g_per_cm3": 7.57, "volume_Å3_per_atom": 11.06, "volume_above_vegards_law_percent": -0.1, "mean_nearest_neighbour_distances_Å": {"Co–Al": 2.46, "Co–Si": 2.42}}, "structure": {"cell": {"a": 5.614}, "sites": [["Co", "8c", 0.25, 0.25, 0.25], ["Fe", "4a", 0, 0, 0], [{"Al": 0.25, "Si": 0.75}, "4b", 0.5, 0.5, 0.5]], "relaxed_in": "r²SCAN", "starting_structure": "one between the relaxed Co2FeAl and Co2FeSi, both begun in the structure of Co2FeAl, which is a calculated one from the Materials Project"}, "ground_state": {"method": "r²SCAN", "program": "dft", "energy_above_hull_meV_per_atom": 0}, "notes_on_the_results": {"notes": ["Among measured and predicted phases the hull is of Co2FeSi (Fm-3m) and Fe2Co4AlSi (R-3m), and lies 11 meV per atom below the end members in this structure, from which the mixing energy is taken. The alloy lies below that hull.", "The mixing energy takes the end members on their usual meshes, and would be −13.7 meV per atom with them on the cell's own k-points. In our tests on small cells of metals, the k-points left errors of up to 4 meV per atom in the mixing energy.", "The cell's spins were started in the ferromagnetic order that was found for Co2FeSi, but any on Al as they lie in Co2FeAl. No other start was tried, so a lower state may exist, and a real alloy's spins may be disordered. The mixing energy is taken from each end member's own lowest state, which for Co2FeAl is ferromagnetic.", "The structure is the supercell's average, in Co2FeAl's symmetry, and the atoms lie up to 0.05 Å from its sites. A learned potential took the relaxation's first steps, and DFT finished it.", "The formation energy is relative to ferromagnetic fcc Co (lower in r²SCAN than its usual form), ferromagnetic bcc Fe, diamond Si and fcc Al.", "Another structure of this formula, one built by analogy with a form of Fe₄Co₈GaSi₃, in space group R-3m, is level with the crystal, and has nearly the same volume."]}, "run_times": {"this_property": ["r²SCAN single point, 7 runs: from 4 s (4 atoms, 1,024 k-points, light settings) to 24 s (8 atoms, 512 k-points, spin-polarised, light settings) on 4 vCPUs (Intel Xeon), summing to 88 s.", "r²SCAN single point (16 atoms, 256 k-points, spin-polarised, light settings): 9 s on 16 vCPUs (Intel Xeon).", "r²SCAN relaxation (4 atoms, 9×9×9 k-mesh, spin-polarised, 7 steps): 15 s on 4 vCPUs (Intel Xeon).", "r²SCAN relaxation, 3 runs (spin-polarised): from 6 s (4 atoms, 17×17×17 k-mesh, 5 steps) to 11 s (8 atoms, 392 k-points, 7 steps) on 16 vCPUs (Intel Xeon), summing to 25 s.", "r²SCAN single point, 3 runs (spin-polarised, light settings): from 7 s (4 atoms, 1,024 k-points) to 5.5 min (8 atoms, 512 k-points) on 4 vCPUs, summing to 5.9 min.", "r²SCAN single point with band energies, 2 runs (4 atoms, 17×17×17 k-mesh, spin-polarised): 11 s (bands at 5 k-points) and 19 s (bands at 145 k-points) on 4 vCPUs (Intel Xeon).", "The learned potential PET-OMat, first guess at the structure, which DFT may not use (4 atoms): 11 s on 4 vCPUs (AMD EPYC).", "r²SCAN single point, 11 runs: from 5 s (4 atoms, 6×6×6 k-mesh, spin-polarised) to 16 s (8 atoms, 512 k-points, spin-polarised, light settings) on 4 vCPUs (AMD EPYC), summing to 99 s.", "r²SCAN single point, 5 runs (spin-polarised): from 7 s (8 atoms, 1,323 k-points) to 7.4 min (64 atoms, 5×5×5 k-mesh) on 16 vCPUs (AMD EPYC), summing to 8.0 min.", "r²SCAN relaxation (4 atoms, 1,024 k-points, spin-polarised, 5 steps): 10 s on 4 vCPUs (AMD EPYC).", "r²SCAN relaxation, 6 runs (spin-polarised): from 7 s (4 atoms, 17×17×17 k-mesh, 4 steps) to 7.8 min (64 atoms, 4×4×4 k-mesh, 4 steps) on 16 vCPUs (AMD EPYC), summing to 8.7 min.", "r²SCAN single point with band energies, 3 runs (4 atoms, 17×17×17 k-mesh, spin-polarised): from 13 s (bands at 12 k-points) to 18 s (bands at 177 k-points) on 4 vCPUs (AMD EPYC), summing to 44 s.", "The learned potential PET-OMat, relaxations of the shaken end members, with the choice of their supercell (64 atoms): 18 s on 4 vCPUs (AMD EPYC).", "icet and the learned potential PET-OMat, search for a special quasirandom structure, and its relaxation to start DFT from (64 atoms): 20 s on 4 vCPUs (AMD EPYC).", "Together these used 5.4 vCPU-hours.", "Its runs, timed or not, include those on its pure end members."]}}